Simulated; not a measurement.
{"formula": "C9H14N4O", "space_group": "P-1", "property": "band gap", "method": {"name": "HSE06, without phonons or spin–orbit coupling, but for the values that name the coupling", "program": "dft", "known_error": "In our tests on crystals of molecules or rare-gas atoms, HSE06's gap was 2 to 4.6 eV narrower than our G₀W₀'s and 3.8 narrower than one measured band gap, though 0.3 above one edge of absorption."}, "notes": ["HSE06's band edges were sought on its k-mesh, at points where the ground state's bands lie at or near their edges, and where its own levels pointed to a narrower gap. So a place that symmetry doesn't fix is usually taken from those bands, and is only rough.", "Coordinates of k are in the reciprocal axes of the conventional cell."], "structure": {"cell": {"a": 6.325, "b": 8.109, "c": 9.042, "alpha": 105.7, "beta": 91.21, "gamma": 93.62}, "sites": [["C", "2i", -0.0132, 0.3457, 0.1416], ["C", "2i", 0.05, 0.422, 0.3142], ["C", "2i", 0.2062, 0.1124, 0.1244], ["C", "2i", 0.2518, 0.025, 0.6669], ["C", "2i", 0.278, 0.3802, 0.3413], ["C", "2i", 0.2792, 0.1829, 0.2966], ["C", "2i", 0.3489, 0.3675, 0.0683], ["C", "2i", 0.4244, 0.4523, 0.2376], ["C", "2i", 0.484, 0.1172, 0.3288], ["H", "2i", -0.0149, 0.1432, 0.6484], ["H", "2i", 0.056, 0.6323, 0.6145], ["H", "2i", 0.0488, 0.5526, 0.9113], ["H", "2i", 0.039, 0.561, 0.3486], ["H", "2i", 0.0647, 0.0254, 0.1135], ["H", "2i", 0.1135, 0.1952, 0.8319], ["H", "2i", 0.1542, 0.7437, 0.8747], ["H", "2i", 0.1654, 0.1364, 0.3688], ["H", "2i", 0.312, 0.4645, 0.0101], ["H", "2i", 0.3295, 0.0415, 0.058], ["H", "2i", 0.3275, 0.4335, 0.4622], ["H", "2i", 0.4197, 0.5918, 0.2668], ["H", "2i", 0.4112, 0.5734, 0.7423], ["H", "2i", 0.4693, 0.2912, 0.0025], ["O", "2i", 0.4165, 0.8138, 0.5345], ["N", "2i", 0.12, 0.1516, 0.7142], ["N", "2i", 0.1573, 0.2513, 0.0569], ["N", "2i", 0.2354, 0.9093, 0.5315], ["N", "2i", 0.423, 0.0102, 0.7579]], "relaxed_in": "r²SCAN+rVV10", "starting_structure": "a measured one from the Crystallography Open Database"}, "values": {"band_gap_eV": 5.04, "gap_type": "indirect, but nearly direct", "valence_top_at": "near k = (0.41, −0.53, 0.25)", "conduction_bottom_at": "near k = (0.13, 0.28, −0.44)", "least_direct_gap_eV": 5.06, "least_direct_gap_at": "near k = (0.17, 0.36, −0.61)", "band_gap_with_spin_orbit_eV": 5.04}, "ground_state": {"method": "r²SCAN+rVV10", "program": "dft", "energy_above_hull_meV_per_atom": 208, "band_gap_eV": 3.94, "magnetic_order": "none"}, "notes_on_the_results": {"notes": ["Spin–orbit coupling doesn't change the gap in r²SCAN on this structure, and so is taken not to change HSE06's.", "The remaining notes are on the crystal's structure and ground state.", "Its volume ends 8% smaller than in the measured structure from which it began. The calculation leaves out thermal and zero-point expansion."]}, "run_times": {"this_property": ["HSE06 single point with band energies (56 atoms, 18 k-points, bands at 9 k-points): 31 s on 16 vCPUs (AMD EPYC).", "r²SCAN single point, 2 runs (56 atoms): 6 s (24 k-points) and 17 s (96 k-points) on 16 vCPUs (AMD EPYC).", "r²SCAN single point with band energies, 2 runs (56 atoms, 24 k-points): 12 s (bands at 53 k-points) and 15 s (bands at 94 k-points) on 16 vCPUs (AMD EPYC).", "r²SCAN+SOC single point with band energies (56 atoms, 24 k-points, with a search for the band edges over many further k-points): 19 s on 16 vCPUs (AMD EPYC).", "Together these used 27 vCPU-minutes.", "Of these, the runs added for a study of the band edges with spin–orbit coupling (methods run: r²SCAN, r²SCAN+SOC) used 18 vCPU-minutes.", "A calculation may also rest on runs that weren't added for it."]}}